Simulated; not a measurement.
{"formula": "Ba2LaNbO6", "space_group": "I4/m", "property": "electric field gradients and quadrupole couplings", "method": {"name": "r²SCAN", "program": "dft", "known_error": "In our tests on 74 crystals, 83 quadrupole couplings of various elements lay typically 10% from the measured ones, and within 25% four times in five, though small ones can be far off."}, "notes": ["The gradients are for atoms at rest. Vzz is the tensor's principal value of largest size. A coupling is the size of eQVzz/h, for the isotope's tabulated quadrupole moment Q (Stone, IAEA, INDC(NDS)-0833, 2021). A site's number counts its element's sites in the structure's order.", "The remaining notes are on the crystal's structure and ground state.", "In a wide-gap oxide of Ti, V, Nb, Ta, Mo or W, the gap in r²SCAN is typically 0 to 15% below the measured edge of absorption, by our tests."], "values": {"sites": {"Ba": {"Vzz_1e21_V_per_m2": -10.9, "asymmetry": 0.0, "isotope": "137Ba", "quadrupole_coupling_size_MHz": 62.4, "highest_NQR_line_MHz": 31.2}, "La": {"Vzz_1e21_V_per_m2": -0.68, "asymmetry": 0.0, "isotope": "139La", "quadrupole_coupling_size_MHz": 3.39, "highest_NQR_line_MHz": 0.726}, "Nb": {"Vzz_1e21_V_per_m2": 0.57, "asymmetry": 0.0, "Vzz_axis": "along c (towards a neighbouring O)", "isotope": "93Nb", "quadrupole_coupling_size_MHz": 4.38, "highest_NQR_line_MHz": 0.731}, "O1": {"Vzz_1e21_V_per_m2": -1.87, "asymmetry": 0.0, "isotope": "17O", "quadrupole_coupling_size_MHz": 1.16, "highest_NQR_line_MHz": 0.347}, "O2": {"Vzz_1e21_V_per_m2": -1.29, "asymmetry": 0.66, "isotope": "17O", "quadrupole_coupling_size_MHz": 0.796, "highest_NQR_line_MHz": 0.223}}}, "structure": {"cell": {"a": 6.075, "c": 8.765}, "sites": [["Ba", "4d", 0, 0.5, 0.25], ["La", "2a", 0, 0, 0], ["Nb", "2b", 0, 0, 0.5], ["O", "4e", 0, 0, 0.271], ["O", "8h", 0.2201, 0.326, 0]], "relaxed_in": "r²SCAN", "starting_structure": "a guess, made by putting other elements into another crystal's structure, and relaxing or resizing it with learned potentials"}, "ground_state": {"method": "r²SCAN", "program": "dft", "energy_above_hull_meV_per_atom": 0, "magnetic_order": "none"}, "notes_on_the_results": {"notes": ["By Löwdin's projections, Nb's d orbitals hold 3.04 electrons, and dxy + dx²−y² − (dxz + dyz)/2 − dz² is +0.01, with z along the axis of Vzz. These counts move charge from anions to cations, so they compare only between sites with like neighbours, and to about 0.03 electron. A positive imbalance makes Vzz more positive, but uneven p orbitals, which aren't counted, often outweigh it."]}, "run_times": {"this_property": ["r²SCAN single point with electric field gradients (10 atoms, 6×6×6 k-mesh): 12 s on 4 vCPUs (AMD EPYC).", "r²SCAN single point (10 atoms, 6×6×6 k-mesh): 14 s on 4 vCPUs (AMD EPYC).", "Together these used 1.7 vCPU-minutes."]}}